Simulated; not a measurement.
{"step": "CH3OH* → CH3O* + H*", "covered_by": "CO*, 10 in the cell, or 9.4 a nm²", "face": "Rh(211)", "about": "Part of a network of reactions for the thermal atomic layer deposition of Rh on itself. The slab was cut from the crystal at rev-vdW-DF2's lattice (a = 3.811 Å), and is 8.4 Å thick, with its lowest 50% of atoms held. It has (111) terraces three atoms wide, between (100) steps. In rev-vdW-DF2's tests of this slab with Cl, CO and an adatom, a finer k-mesh than the energies' moved an energy of adsorption by up to 0.02 eV (1.3%), a wider cell (where the site was the same) by 0.006 eV (0.4%), and more held layers by 0.03 eV (1.7%), where the percentages are of those energies' mean size. The clean slab has no moment in rev-vdW-DF2, but r²SCAN+rVV10 has a magnetic state that is 2 meV an atom lower, which isn't used.", "method": "Plane-wave PAW DFT in our DFT code. rev-vdW-DF2 made the structures and vibrations, from starts that learned potentials proposed, and r²SCAN+rVV10, optB88-vdW and RPBE are single points on those structures. optB88-vdW is close kin to rev-vdW-DF2, so their agreement shows little. RPBE has no dispersion, so it binds large fragments too weakly, to the slab and to each other. A star marks what is adsorbed. Energies are electronic, with no zero-point energy unless they say so. PET-MAD ran with D3 dispersion. The slab is Rh72, with its lowest 36 atoms held, in a cell of 1.07 nm² by 25 Å, with a dipole correction. Its k-mesh is 2×2 shifted for structures and 3×3 for energies, which are extrapolated from a Gaussian smearing of 0.2 eV. Each energy had a search for lower electronic states. rev-vdW-DF2's also tested for a magnet, and the other methods have spin only where it found one. In a bond or a structure the slab's atoms are marked (s) and the layer's (l), and z is from the slab's highest atom under the layer alone. Atoms count as bonded within 1.22 times the sum of their covalent radii plus 0.1 Å, and hollows of different stacking aren't told apart. Wavenumbers are with the slab held still, so by the reduced mass the stretch of a bond to one of its atoms is too low, by up to about half where that atom is much the lighter. The layer is held still too, so the stretch of a heavy atom's bond to one of its light atoms can be several times too low. The layer's copies are spectators, and whatever the equation names is added to them. Every structure has that same count, which stay whole on the slab but are arranged anew, and its energy is taken against the layer alone, as its own search arranged it, which needn't be the lowest way. What is added can squeeze the spectators into the rest of a small cell, which can cost more than on a wide face at this coverage. Only a metal atom that is added, bare or in a complex, may bond to spectators, and not if one of its ligands is their like. Any other bond to one counts as another species, and so as another step. Whether such a layer would form, or last at a process's temperature, isn't tested here. Each reactant and product is at its lowest found, in a cell of its own with the whole layer.", "the_layer_alone_in_rev-vdW-DF2": {"copies_by_their_bonds": {"C to 2 Rh": 7, "C to 1 Rh": 2, "C to 3 Rh": 1}}, "search": "The learned potential PET-MAD began 18 scans and 40 guesses with the bonds half made, tried tops in 64 further arrangements of the spectators, and refined the lowest. DFT tried 3 of its lowest paths, and a lower one may exist. Moves between sites, of the spectators too, are taken to be faster than the step.", "known_errors": ["Against 15 barriers of small molecules on Ru, Rh, Ir and NiAl, derived from measurements (three are those of functionals that match molecular beams, one of them RPBE), the mean absolute error was 0.41 eV (46% of the mean size) in rev-vdW-DF2, 0.50 (55%) in r²SCAN+rVV10, 0.35 (39%) in optB88-vdW and 0.16 (18%) in RPBE. On average rev-vdW-DF2 put the 7 from the gas 0.56 eV (77%) too low, the 5 splittings on the surface 0.29 eV (31%) too low and the 3 recombinations 0.28 eV (22%) too high. In rev-vdW-DF2, 29 differences between them of over 0.2 eV (0.87 on average) were 58% off, and 86% had the right sign. So rev-vdW-DF2 missed our pass mark (0.2 eV and 25%, with differences under 50% off and 85% right in sign). RPBE met it. Trends between faces are barely tested. No measured case had a halogen, a precursor or a large ligand, or was on Mo or a silicide.", "That check is of clean faces. Among spectators only two values were checked, water's binding among O on Ru and CO's barrier to burning among O on Rh (with 0.44 of a layer, against the measured 0.5), and the mean absolute error was 0.18 eV (20% of the mean size) in rev-vdW-DF2, 0.33 (37%) in r²SCAN+rVV10, 0.18 (21%) in optB88-vdW and 0.27 (30%) in RPBE. These are too few for a pass.", "A lower arrangement may exist. A fragment that is no step's reactant has seldom had such a start.", "Of 161 random states and tops on covered faces, a search twice as long from another seed found one lower by over 0.1 eV for 29 (18%), by 1.12 eV at most, and only a higher one for 25. It found one for 1 of the 2 that had none.", "In 14 random cases with no spin in the narrower cells, VASP's r²SCAN+rVV10 gave the saddles' heights over their two ends within 0.008 eV of this program's on average (1.0% of their mean size), and 0.04 eV at worst."], "outcome": "The top is a saddle that was converged on DFT's forces, with a negative curvature along its mode. DFT relaxations from its two sides gave the structures before and after it. Those could stop at 0.05 eV/Å, so either may be a shelf and no true minimum.", "top_above_the_reactants_eV": {"covered": {"rev-vdW-DF2": 0.89, "r²SCAN+rVV10": 0.96, "optB88-vdW": 0.94, "RPBE": 1.02, "range": "0.13 eV, 14% of their mean size (0.07 eV without RPBE)"}, "clean": {"rev-vdW-DF2": 0.51, "r²SCAN+rVV10": 0.54, "optB88-vdW": 0.58, "RPBE": 0.71}}, "top_above_the_free_molecule_eV": {"covered": {"rev-vdW-DF2": 0.13, "r²SCAN+rVV10": -0.01, "optB88-vdW": 0.2, "RPBE": 1.49, "range": "1.50 eV, 328% of their mean size (0.21 eV without RPBE)", "signs": "too near zero to tell"}, "clean": {"rev-vdW-DF2": -0.31, "r²SCAN+rVV10": -0.44, "optB88-vdW": -0.28, "RPBE": 0.51}}, "top_above_the_products_eV": {"covered": {"rev-vdW-DF2": 0.65, "r²SCAN+rVV10": 0.74, "optB88-vdW": 0.56, "RPBE": 0.54, "range": "0.20 eV, 32% of their mean size (0.18 eV without RPBE)"}, "clean": {"rev-vdW-DF2": 1.03, "r²SCAN+rVV10": 1.14, "optB88-vdW": 1.09, "RPBE": 1.12}}, "reaction_energy_eV": {"covered": {"rev-vdW-DF2": 0.24, "r²SCAN+rVV10": 0.23, "optB88-vdW": 0.37, "RPBE": 0.48, "range": "0.25 eV, 76% of their mean size (0.14 eV without RPBE)", "signs": "agree"}, "clean": {"rev-vdW-DF2": -0.51, "r²SCAN+rVV10": -0.6, "optB88-vdW": -0.51, "RPBE": -0.41}}, "rise_of_the_top_from_the_clean_face_eV": {"rev-vdW-DF2": 0.44, "r²SCAN+rVV10": 0.44, "optB88-vdW": 0.48, "RPBE": 0.98, "range": "0.54 eV, 92% of their mean size (0.04 eV without RPBE)", "signs": "agree"}, "rates": {"about": "By transition-state theory, at kT/h over the highest in free energy of the top and the two sides, with no tunnelling, diffusion or count of equivalent paths. Where two fragments meet, a constant is per site, and is to be multiplied by both coverages. The adsorbate's atoms vibrate harmonically on a rigid slab, with imaginary modes and those under 50 cm⁻¹ raised to that, which understates the entropy of what is loosely bound. They leave out the layer's own vibrations and the entropy of its arrangements.", "°C": [200, 300, 400], "forward": {"rev-vdW-DF2_zero_point_change_to_the_top_eV": -0.2, "rev-vdW-DF2_prefactor_over_the_top_at_300_°C_per_s": "1.4e+12", "log10_rate_constant_per_s": {"rev-vdW-DF2": [4.8, 6.1, 7.1], "r²SCAN+rVV10": [4.0, 5.5, 6.5], "optB88-vdW": [4.3, 5.7, 6.7], "RPBE": [3.4, 4.9, 6.0], "range": [1.4, 1.2, 1.1], "range_without_RPBE": [0.8, 0.6, 0.6]}}, "backward": {"rev-vdW-DF2_zero_point_change_to_the_top_eV": -0.06, "rev-vdW-DF2_prefactor_over_the_top_at_300_°C_per_s": "7.6e+12", "log10_rate_constant_per_s": {"rev-vdW-DF2": [6.6, 7.7, 8.5], "r²SCAN+rVV10": [5.6, 6.9, 7.9], "optB88-vdW": [7.5, 8.5, 9.2], "RPBE": [7.7, 8.6, 9.3], "range": [2.1, 1.7, 1.4], "range_without_RPBE": [1.9, 1.6, 1.3]}}, "from_the_gas": {"about": "Of an ideal gas that is trapped at every collision, and then either leaves or takes this step, on 15 sites a nm². It assumes a free way to where the path begins, which may be a ready hole in the layer, so the real chance may be orders of magnitude lower.", "collisions_per_site_and_s_at_10_Pa": [14000.0, 13000.0, 12000.0], "log10_chance_per_collision_if_the_way_in_is_free": {"rev-vdW-DF2": [-4.8, -4.7, -4.5], "r²SCAN+rVV10": [-3.3, -3.5, -3.5], "optB88-vdW": [-5.6, -5.3, -5.1], "RPBE": [-19.3, -16.6, -14.7], "range": [16.0, 13.1, 11.2], "range_without_RPBE": [2.3, 1.8, 1.6]}}}, "in_rev-vdW-DF2": {"apart": {"CH3OH*": "O to 1 Rh", "CH3O*": "O to 2 Rh", "H*": "H to 3 Rh"}, "along_the_path": {"before": {"eV_against_the_top_on_the_structures_mesh": -0.79, "parting_O5–H6_Å": 0.98, "bonded": "O to 2 Rh"}, "top": {"eV_against_the_top_on_the_structures_mesh": 0.0, "parting_O5–H6_Å": 1.45, "bonded": "O to 2 Rh; H to 1 Rh"}, "after": {"eV_against_the_top_on_the_structures_mesh": -0.52, "parting_O5–H6_Å": 2.43, "bonded": "O to 2 Rh; H to 3 Rh"}}, "at_the_top": {"bonds_to_the_slab_Å": {"O5–Rh(s)": [2.14, 2.14], "H6–Rh(s)": [1.84]}, "own_bonds_Å": {"C1–H2": 1.1, "C1–H3": 1.1, "C1–H4": 1.1, "C1–O5": 1.46}, "bader_charge_e": -0.11, "bader_charges_e": {"C1": 0.41, "H2": 0.07, "H3": 0.07, "H4": 0.06, "O5": -0.94, "H6": 0.22}, "work_function_eV": {"the_layer_alone": 6.87, "with_it": 6.55}, "wavenumbers_cm-1": "1097i 151 210 236 260 344 387 733 764 911 1123 1134 1412 1420 1427 2967 3058 3061", "to_the_nearest_spectators_Å": ["H6–C(l) 2.36", "H6–C(l) 2.37", "H4–O(l) 2.89"], "structure_Å": "C1 0.00 0.00 2.45; H2 1.04 -0.15 2.77; H3 -0.36 0.99 2.77; H4 -0.64 -0.79 2.85; O5 -0.04 -0.05 1.00; H6 0.73 0.89 0.21; Rh(s) -1.89 -0.15 -0.08; Rh(s) 0.22 -1.89 -0.08; Rh(s) 1.79 2.19 -0.54; C(l) 0.68 3.16 0.87; C(l) 2.96 1.30 0.87; O(l) -2.43 -2.97 2.23"}}, "notes": ["In RPBE the reactant lies above the free molecule at this structure, so barriers and rates from that state mean little there."], "doubts": ["The barrier to getting through the layer from the gas has no estimate here, and may be what limits this step."], "run_times": ["a search for a fragment's layers with the learned potential PET-MAD (116 atoms): 4,606 s on 16 vCPUs (AMD EPYC).", "anneals by molecular dynamics, and relaxations with a learned potential, and not DFT (92 atoms): 106 s on one shared H100.", "relaxations with a learned potential, and not DFT (92 atoms): 2 s on one shared H100.", "rev-vdW-DF2 relaxation of a slab in our DFT code, 5 runs (92 atoms): 141 to 341 s each on 16 vCPUs (AMD EPYC).", "rev-vdW-DF2 single point on a slab in our DFT code, with a search for lower electronic states, 3 runs (92 to 98 atoms): 31 to 668 s each on 16 vCPUs (AMD EPYC).", "a search for a fragment's poses with the learned potential PET-MAD (78 atoms): 266 s on 16 vCPUs (Intel Xeon).", "a search for a step's saddles with the learned potential PET-MAD, 2 runs (78 to 98 atoms): 637 to 1,344 s each on 16 vCPUs (AMD EPYC, Intel Xeon).", "a search for a fragment's poses among spectators with the learned potential PET-MAD (98 atoms): 476 s on 16 vCPUs (AMD EPYC).", "rev-vdW-DF2 search for a saddle and its ends in our DFT code, with the learned potential PET-MAD choosing the steps (98 atoms): 1,183 s on 16 vCPUs (Intel Xeon).", "r²SCAN+rVV10 single point on a slab in our DFT code, with a search for lower electronic states, 2 runs (92 to 98 atoms): 213 to 217 s each on 16 vCPUs (AMD EPYC).", "optB88-vdW single point on a slab in our DFT code, with a search for lower electronic states, 2 runs (92 to 98 atoms): 112 to 137 s each on 16 vCPUs (Intel Xeon).", "RPBE single point on a slab in our DFT code, with a search for lower electronic states, 2 runs (92 to 98 atoms): 89 to 92 s each on 16 vCPUs (AMD EPYC, Intel Xeon).", "rev-vdW-DF2 force constants of an adsorbate by finite differences in our DFT code (98 atoms): 634 s on 16 vCPUs (AMD EPYC)."]}